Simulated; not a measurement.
{"formula": "HoVO4", "space_group": "I4_1/amd", "property": "the elastic constants, and the bulk, shear and Young's moduli", "method": {"name": "small strains, starting from the crystal as relaxed in r²SCAN", "program": "our DFT code", "run_in": "r²SCAN", "as_run": ["Our DFT code strained the relaxed crystal, in r²SCAN."], "in_general": "The cell is strained slightly along each independent direction, its atoms are relaxed, and the elastic constants are read from the stresses, in the ground state's own method and magnetic order. The moduli are Hill's means for a dense polycrystal at 0 K. They say how a perfect crystal gives at first, and nothing of when it yields or breaks. Our DFT code, VASP or ABINIT gives the forces and stresses, and our own scripts fit the constants to them. Outside our DFT code they also relax the atoms, and they correct VASP's stress for its cutoff.", "caveats": ["Our PAW files hold the 4f electrons of Ho in the core, as those of a trivalent ion, so its 4f moments and levels are left out unless a method treats that shell by name."]}, "notes": ["Our DFT code strained the relaxed crystal, in r²SCAN."], "caution": "Some of these results are doubtful; see the notes after them.", "values": {"bulk_modulus_in_GPa": 148, "shear_modulus_in_GPa": 56, "Young's_modulus_in_GPa": 149}, "structure": {"origin_choice": 2, "cell": {"a": 7.09, "c": 6.25}, "sites": [["Ho", "4a", 0, 0.75, 0.125], ["V", "4b", 0, 0.25, 0.375], ["O", "16h", 0, 0.0653, 0.2001]], "relaxed_in": "r²SCAN", "starting_structure": "a measured one from the Crystallography Open Database"}, "notes_on_the_results": {"notes": ["Elastic constants in GPa (atoms relaxed under strains of about 1%, x along a and y in the plane of a and b): C₁₁ = 269, C₁₂ = 52.8, C₁₃ = 92.1, C₃₃ = 334, C₄₄ = 50.7, C₆₆ = 19.6.", "A polycrystal, by Hill's mean: bulk modulus 148 GPa, shear modulus 56.1 GPa, Young's modulus 149 GPa, Poisson's ratio 0.33. The crystal is so anisotropic that the mean is only a rough guide, since Reuss's and Voigt's bounds put the shear modulus between 45.7 and 66.6 GPa."]}, "run_times": {"this_calculation": ["Our DFT code, r²SCAN relaxation in a fixed cell for the elastic constants, 2 runs (12 atoms, 5×5×5 k-mesh, 5 steps): 12 to 14 s each on 16 vCPUs (AMD EPYC).", "Our DFT code, r²SCAN relaxation in a fixed cell for the elastic constants, 2 runs (12 atoms, 5×5×5 k-mesh, 4 steps): 19 to 21 s each on 4 vCPUs (AMD EPYC).", "Together these used 9.6 vCPU-minutes."]}}